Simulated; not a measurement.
{"formula": "Ca3AgAl3", "space_group": "C2/m", "property": "Bader charges", "method": {"name": "r²SCAN, with Bader's analysis of the density", "program": "our DFT code", "known_error": "In our tests on over 100 crystals, our DFT code's and VASP's mean charges of an element differed by 0.01 e in the median, and by about 0.3 e at most, in perchlorates, where our DFT code's match a calculation with all the electrons."}, "notes": ["Sites are numbered by element in the order of the structure's list, and are given only where an element's atoms differ by 0.05 e or more.", "A Bader charge is not an oxidation state: in a salt it's usually smaller, and in an alloy it also counts how the atoms share the space.", "Our own script averages the atoms' charges, and gives any maximum of the density on a bond between two like atoms of a non-metal or metalloid to those atoms.", "Electrons between the atoms, as in an electride, count as an atom's unless the density has a maximum there."], "structure": {"cell": {"a": 11.038, "b": 4.646, "c": 15.105, "beta": 110.68}, "sites": [["Ca", "4i", 0.0303, 0, 0.3811], ["Ca", "4i", 0.1048, 0, 0.9228], ["Ca", "4i", 0.2496, 0, 0.2298], ["Ag", "4i", 0.2527, 0, 0.5995], ["Al", "4i", 0.3652, 0, 0.461], ["Al", "4i", 0.3999, 0, 0.9214], ["Al", "4i", 0.4495, 0, 0.7641]], "relaxed_in": "r²SCAN", "starting_structure": "a calculated one from the Alexandria database"}, "values": {"mean_charges_e": {"Ca": 1.34, "Ag": -1.68, "Al": -0.78}, "charges_of_unlike_sites_e": {"Al1": 0.08, "Al2": -1.38, "Al3": -1.03}, "mean_basin_volumes_Å3": {"Ca": 16.2, "Ag": 33.0, "Al": 33.2}}, "ground_state": {"method": "r²SCAN", "program": "our DFT code", "energy_above_hull_meV_per_atom": 63, "magnetic_order": "none"}, "run_times": {"this_property": ["Our DFT code, r²SCAN single point with Bader charges (14 atoms, 288 k-points): 17 s on 16 vCPUs (AMD EPYC)."]}}